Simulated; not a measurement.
{"material": "amorphous SiO₂/largely crystalline HfO₂ with an oxide layer of 50% Dy and 50% Pr", "family": "dipole layers between amorphous silica and largely crystalline hafnia", "design": {"dopant": "Pr", "codopant": "Dy", "share": 50}, "added_cations_1e14_per_cm2": {"Dy": 3.63, "Pr": 3.63}, "method": "Learned potentials made this structure. NEP89 quenched the two films, and PET-MAD relaxed them, and then, with every mass set to 25 u, melted the middle of the stack at 5000 K, held it at 3200 K for 4.5 ps, cooled it to 1400 K in 9 ps and then to 100 K, and relaxed it. r²SCAN in our DFT code at 500 eV (PAW, Γ point, dipole correction) then relaxed it for up to 12 steps, towards 0.12 eV/Å. Atoms tagged 0 stayed where the potentials put them, and those tagged 2 moved as one body. The undoped stacks' and crystalline oxides' values were calculated beforehand in our DFT code, with the same PAW files. A threshold shift is the vacuum step of a blank, which is the same stack with a layer of HfO₂, less this stack's. The learned potential is poor for open 4f shells, so it melted Y in place of Dy, and only the DFT relaxation tells the two apart. There Dy is trivalent, with its 4f electrons held in the core, so their levels are left out of the gap. The learned potential is poor for open 4f shells, so it melted La in place of Pr, and only the DFT relaxation tells the two apart. There Pr is trivalent, with its 4f electrons held in the core, so their levels are left out of the gap.", "check_against_measurements": "This method missed its check: for six elements, differences between mean shifts were 0.32 V off, where 0.25 was allowed and predicting no change gives 0.44. That supports a large change's direction, and not its size. The other quantities are unchecked. Measured with Dy alone, in other stacks: about −0.25 V from a 1 nm cap, of which an unknown share reached the interface (Van Elshocht et al., Journal of Vacuum Science and Technology B 27, 209, 2009). No measured shift was compared for Pr.", "limits": "There is no silicon channel, gate metal or fixed charge, and the layer was put at the interface by hand. The potentials have no explicit long-range electrostatics. PET-MAD's energies favour large dipoles more than r²SCAN's do, so it probably exaggerates differences between layers. The slab's free faces can set its gap. The melt's height is fixed by an assumed volume for each oxide, which the added thickness mostly repeats.", "note": "This is one small glass. Its step scatters from glass to glass by 0.6 to 1.2 V, depending on the layer, so only the mean of many is a prediction. A state's shares are as our DFT code divides it among the atoms, and another division would give other shares.", "caution": "Some of these results are doubtful; see the notes after them.", "zero_of_the_shifts": "The blank only adds HfO₂ to HfO₂, which should shift nothing, yet its vacuum step lies 0.26 ± 0.05 V from that of the stack with no layer, for an unknown cause. So the zero of these shifts is unsure by about that much, and those from the blank were mostly more negative than the measured ones.", "threshold_shift_of_all_cells_V": {"mean": -0.549, "standard_error": 0.068, "cells": 128, "mean_from_the_stack_with_no_layer": -0.284}, "r2SCAN": {"vacuum_step_hafnia_less_silica_eV": -1.01, "slab_gap_eV": 4.225, "highest_filled_state_shares": {"O": 0.95, "Si": 0.01, "Hf": 0.0, "Dy": 0.01, "Pr": 0.02}, "lowest_empty_state_shares": {"O": 0.4, "Si": 0.0, "Hf": 0.58, "Dy": 0.01, "Pr": 0.01}, "threshold_shift_V": -0.483, "largest_force_left_eV_per_angstrom": 0.075, "dopants": {"Dy": {"effective_coordination_number": 5.78, "oxygen_bond_angstrom": 2.282, "share_of_its_oxygens_on_Si": 0.3, "share_of_its_oxygens_on_Hf": 0.65}, "Pr": {"effective_coordination_number": 4.84, "oxygen_bond_angstrom": 2.389, "share_of_its_oxygens_on_Si": 0.57, "share_of_its_oxygens_on_Hf": 0.38}}, "Si_O_Si_bridges": 43, "oxygens_on_one_Si": 10, "O_O_bonds": 0}, "HSE06_on_that_structure": {"vacuum_step_hafnia_less_silica_eV": -1.123, "slab_gap_eV": 5.238}, "structure_from_the_learned_potentials": {"cell_angstrom": [10.5, 10.5, 29.0], "elements": "O Si Si O O Si Si O O Si O O Si O O O O O Si O O O O O O O O O Si O O Si O O O Si Si O O O Si O O O Si O O Si O O Si Si Si O Si O O O O Si O O Si Si Si O Si Si O O O O Hf Hf O Hf Hf O O O Hf Hf O O O O O O O O O O Hf O O O Hf Hf Hf O O O O O O Hf O Hf O O O O O O O O O Hf Hf Hf O O O Hf O O O Hf O O Hf Hf Hf O O Hf O O Hf O O Hf O Hf Dy Dy O O O O O Pr Pr O Dy Pr O O O Dy O Pr O O", "tags": "10001011111010010011000010101010111011110000100001011100011010100010011012111211221212221212222112122111222112121122222121111112121121222211112211111111111111111111", "positions_angstrom": [[10.246, 0.09, 9.82], [2.773, 7.508, 5.917], [5.548, 6.995, 6.722], [3.584, 1.217, 7.662], [2.881, 1.291, 10.328], [3.217, 6.475, 8.428], [0.008, 5.064, 10.398], [3.056, 2.169, 12.974], [4.741, 10.172, 9.537], [6.132, 9.878, 10.369], [8.261, 2.376, 9.266], [2.497, 7.604, 7.517], [2.668, 0.983, 11.93], [8.548, 8.969, 5.76], [0.393, 4.509, 6.496], [10.156, 8.939, 11.878], [6.854, 7.806, 7.234], [10.115, 5.268, 8.859], [4.069, 1.099, 9.221], [5.91, 8.4, 10.932], [9.142, 8.653, 8.33], [6.147, 5.694, 5.96], [2.276, 0.732, 5.53], [8.913, 0.657, 7.297], [1.522, 4.459, 10.714], [10.33, 0.14, 5.152], [1.048, 0.725, 12.096], [8.212, 4.478, 7.203], [10.23, 10.493, 11.458], [4.796, 1.503, 5.38], [9.413, 4.025, 10.992], [2.027, 4.667, 6.45], [3.006, 6.598, 10.018], [8.968, 0.659, 12.192], [5.25, 2.158, 9.61], [0.05, 9.358, 8.75], [5.454, 3.743, 9.401], [3.595, 10.282, 12.514], [6.303, 0.29, 11.758], [2.042, 7.915, 12.13], [6.69, 4.342, 6.66], [7.545, 0.778, 5.036], [4.416, 7.71, 5.765], [2.776, 3.269, 6.04], [7.464, 1.144, 12.514], [5.593, 3.934, 7.803], [2.401, 5.958, 5.482], [9.656, 5.201, 7.312], [9.346, 6.672, 6.701], [7.429, 2.647, 11.903], [8.824, 0.057, 5.765], [3.018, 5.185, 10.859], [9.187, 5.754, 14.869], [0.903, 8.323, 9.67], [1.202, 10.078, 5.857], [2.55, 5.073, 7.938], [4.798, 6.534, 8.082], [10.472, 6.429, 11.228], [4.15, 4.359, 10.083], [6.364, 1.635, 5.793], [6.803, 4.327, 10.095], [6.475, 1.238, 7.375], [8.003, 3.336, 10.569], [3.366, 1.736, 6.147], [7.773, 1.135, 8.359], [0.888, 9.844, 7.448], [0.722, 7.88, 11.252], [8.456, 7.984, 7.025], [6.737, 3.186, 5.548], [0.251, 5.828, 14.331], [7.341, 10.435, 9.407], [1.851, 8.677, 5.264], [4.398, 3.375, 19.843], [4.521, 2.215, 23.538], [2.756, 2.106, 20.267], [8.131, 3.362, 19.738], [0.945, 8.7, 19.71], [2.77, 1.066, 23.962], [8.169, 6.791, 14.172], [3.2, 6.74, 16.702], [2.767, 10.132, 22.435], [6.273, 10.131, 22.433], [9.726, 10.031, 20.254], [4.52, 3.468, 21.956], [4.773, 6.837, 19.13], [6.272, 8.758, 23.903], [9.77, 8.757, 23.914], [8.031, 8.72, 21.951], [6.036, 7.192, 16.644], [2.768, 6.319, 23.963], [2.54, 8.96, 15.449], [4.52, 0.743, 22.147], [9.768, 4.877, 22.439], [8.02, 5.996, 22.143], [6.271, 1.066, 23.961], [2.788, 9.972, 20.282], [8.09, 8.648, 19.831], [4.52, 7.465, 23.535], [2.711, 6.115, 18.573], [1.012, 8.719, 21.951], [8.023, 3.47, 21.954], [7.83, 4.472, 18.017], [1.947, 2.442, 17.945], [6.235, 9.509, 20.266], [1.019, 0.746, 22.146], [2.767, 4.878, 22.441], [4.519, 5.993, 22.148], [1.14, 3.354, 19.719], [6.252, 4.254, 20.193], [6.272, 3.507, 23.909], [2.62, 4.085, 15.437], [8.022, 0.746, 22.143], [7.524, 6.892, 19.098], [1.107, 4.877, 18.379], [1.019, 3.468, 21.959], [2.766, 8.758, 23.903], [6.27, 6.318, 23.962], [8.022, 2.213, 23.537], [6.27, 4.879, 22.438], [6.187, 5.858, 18.089], [4.521, 8.718, 21.951], [1.029, 7.443, 18.052], [2.86, 4.7, 20.259], [4.26, 8.418, 16.35], [10.26, 9.034, 15.454], [9.843, 7.542, 20.039], [9.708, 4.61, 20.264], [8.022, 7.465, 23.534], [1.035, 10.295, 18.193], [9.766, 3.505, 23.913], [9.435, 0.66, 18.395], [2.924, 0.798, 18.665], [1.017, 7.466, 23.536], [4.607, 1.93, 18.461], [9.767, 6.314, 23.964], [9.77, 10.127, 22.437], [9.77, 1.062, 23.964], [1.018, 5.994, 22.148], [4.408, 8.626, 19.891], [2.584, 7.498, 20.041], [4.099, 9.514, 18.055], [3.679, 2.997, 16.64], [2.77, 3.508, 23.914], [1.019, 2.212, 23.541], [1.079, 7.342, 15.786], [1.073, 0.16, 15.895], [4.375, 4.523, 18.046], [9.688, 1.234, 16.508], [8.755, 4.21, 14.986], [9.996, 2.211, 19.616], [8.368, 9.452, 18.007], [8.005, 8.509, 15.582], [1.687, 4.126, 13.525], [5.257, 9.217, 14.781], [9.686, 6.031, 18.502], [7.68, 2.602, 16.075], [5.341, 2.638, 15.607], [3.19, 1.06, 16.085], [7.073, 1.108, 14.075], [4.7, 0.863, 14.298], [7.741, 1.799, 18.531], [4.242, 8.057, 12.463], [9.368, 6.504, 16.369], [3.329, 5.429, 12.4]]}, "structure_after_r2SCAN": {"cell_angstrom": [10.5, 10.5, 29.0], "elements": "O Si Si O O Si Si O O Si O O Si O O O O O Si O O O O O O O O O Si O O Si O O O Si Si O O O Si O O O Si O O Si O O Si Si Si O Si O O O O Si O O Si Si Si O Si Si O O O O Hf Hf O Hf Hf O O O Hf Hf O O O O O O O O O O Hf O O O Hf Hf Hf O O O O O O Hf O Hf O O O O O O O O O Hf Hf Hf O O O Hf O O O Hf O O Hf Hf Hf O O Hf O O Hf O O Hf O Hf Dy Dy O O O O O Pr Pr O Dy Pr O O O Dy O Pr O O", "tags": "10001011111010010011000010101010111011110000100001011100011010100010011012111211221212221212222112122111222112121122222121111112121121222211112211111111111111111111", "positions_angstrom": [[10.266, 0.138, 9.748], [2.773, 7.508, 5.917], [5.548, 6.995, 6.722], [3.584, 1.217, 7.662], [2.8, 1.22, 10.199], [3.217, 6.475, 8.428], [-0.1, 5.086, 10.409], [3.122, 2.042, 12.796], [4.751, 10.143, 9.431], [6.113, 9.821, 10.288], [8.207, 2.379, 9.288], [2.497, 7.604, 7.517], [2.643, 0.88, 11.784], [8.548, 8.969, 5.76], [0.393, 4.509, 6.496], [10.05, 8.986, 11.806], [6.854, 7.806, 7.234], [10.115, 5.268, 8.859], [4.068, 1.071, 9.189], [5.901, 8.349, 10.84], [9.142, 8.653, 8.33], [6.147, 5.694, 5.96], [2.276, 0.732, 5.53], [8.913, 0.657, 7.297], [1.429, 4.504, 10.696], [10.33, 0.14, 5.152], [1.015, 0.725, 12.067], [8.212, 4.478, 7.203], [10.202, 10.523, 11.37], [4.796, 1.503, 5.38], [9.34, 4.013, 11.003], [2.027, 4.667, 6.45], [3.009, 6.605, 10.026], [8.951, 0.765, 12.014], [5.213, 2.148, 9.623], [0.05, 9.358, 8.75], [5.403, 3.733, 9.395], [3.524, 10.124, 12.264], [6.237, 0.274, 11.659], [1.851, 7.766, 12.208], [6.69, 4.342, 6.66], [7.545, 0.778, 5.036], [4.416, 7.71, 5.765], [2.776, 3.269, 6.04], [7.428, 1.094, 12.398], [5.593, 3.934, 7.803], [2.401, 5.958, 5.482], [9.656, 5.201, 7.312], [9.346, 6.672, 6.701], [7.308, 2.636, 11.908], [8.824, 0.057, 5.765], [2.954, 5.165, 10.827], [9.138, 5.574, 14.366], [0.903, 8.346, 9.696], [1.202, 10.078, 5.857], [2.55, 5.073, 7.938], [4.798, 6.534, 8.082], [10.252, 6.484, 11.136], [4.061, 4.33, 10.024], [6.364, 1.635, 5.793], [6.734, 4.336, 10.108], [6.475, 1.238, 7.375], [7.92, 3.338, 10.591], [3.366, 1.736, 6.147], [7.773, 1.135, 8.359], [0.888, 9.844, 7.448], [0.599, 7.863, 11.257], [8.456, 7.984, 7.025], [6.737, 3.186, 5.548], [0.201, 5.666, 13.825], [7.352, 10.407, 9.377], [1.851, 8.677, 5.264], [4.339, 3.186, 19.349], [4.454, 2.001, 23.015], [2.704, 1.904, 19.767], [8.091, 3.163, 19.237], [0.896, 8.494, 19.172], [2.703, 0.853, 23.439], [8.103, 6.576, 13.655], [3.168, 6.556, 16.205], [2.701, 9.918, 21.912], [6.206, 9.917, 21.91], [9.664, 9.837, 19.721], [4.454, 3.254, 21.433], [4.728, 6.659, 18.611], [6.206, 8.544, 23.38], [9.704, 8.543, 23.391], [7.965, 8.506, 21.428], [6.031, 6.971, 16.157], [2.702, 6.105, 23.44], [2.57, 8.796, 14.997], [4.454, 0.529, 21.624], [9.701, 4.663, 21.916], [7.953, 5.782, 21.62], [6.205, 0.852, 23.438], [2.729, 9.767, 19.76], [8.034, 8.46, 19.301], [4.453, 7.252, 23.012], [2.644, 5.908, 18.053], [0.946, 8.506, 21.428], [7.956, 3.256, 21.431], [7.79, 4.272, 17.51], [1.882, 2.246, 17.462], [6.18, 9.314, 19.759], [0.953, 0.533, 21.623], [2.7, 4.665, 21.918], [4.452, 5.779, 21.625], [1.084, 3.148, 19.2], [6.201, 4.073, 19.678], [6.205, 3.294, 23.386], [2.509, 3.98, 15.18], [7.956, 0.532, 21.62], [7.482, 6.698, 18.59], [1.039, 4.685, 17.883], [0.952, 3.254, 21.436], [2.699, 8.545, 23.38], [6.204, 6.104, 23.439], [7.956, 1.999, 23.014], [6.204, 4.666, 21.915], [6.147, 5.652, 17.608], [4.455, 8.504, 21.428], [0.974, 7.25, 17.515], [2.798, 4.504, 19.746], [4.249, 8.198, 15.93], [10.239, 8.872, 14.96], [9.79, 7.355, 19.51], [9.641, 4.41, 19.747], [7.955, 7.252, 23.011], [0.996, 10.1, 17.662], [9.699, 3.291, 23.39], [9.406, 0.464, 17.867], [2.881, 0.609, 18.158], [0.95, 7.252, 23.013], [4.564, 1.749, 17.973], [9.7, 6.1, 23.44], [9.704, 9.914, 21.914], [9.703, 0.848, 23.441], [0.951, 5.78, 21.624], [4.353, 8.426, 19.386], [2.528, 7.297, 19.512], [4.099, 9.347, 17.568], [3.672, 2.829, 16.192], [2.703, 3.294, 23.391], [0.953, 1.999, 23.018], [1.064, 7.183, 15.23], [1.049, -0.019, 15.386], [4.319, 4.346, 17.569], [9.685, 1.097, 16.009], [8.789, 4.011, 14.489], [9.941, 2.01, 19.105], [8.306, 9.265, 17.468], [7.942, 8.326, 15.068], [1.558, 3.859, 13.286], [5.271, 8.962, 14.342], [9.64, 5.845, 17.976], [7.676, 2.475, 15.685], [5.328, 2.525, 15.162], [3.194, 0.874, 15.668], [7.12, 0.836, 13.954], [4.725, 0.674, 13.973], [7.711, 1.604, 18.014], [4.159, 7.9, 12.314], [9.321, 6.342, 15.851], [3.259, 5.342, 12.37]]}, "notes_on_the_results": {"known_limit": "Where our DFT code holds a lanthanide's 4f shell in the core, it uses pslibrary's PAW files with an added f projector. That projector was set by agreement with VASP, so a repeat in VASP isn't wholly independent. "}, "run_times": ["melt and quench of 2 cells with the learned potential PET-MAD, 64 runs (164 atoms): 3,172 to 6,674 s each on 4 vCPUs (AMD EPYC, Intel Xeon).", "r²SCAN relaxation in our DFT code, 128 runs (164 atoms): 151 to 1,107 s each on 16 vCPUs (AMD EPYC, Intel Xeon).", "HSE06 single point in our DFT code, 4 runs (164 atoms): 592 to 872 s each on 16 vCPUs (AMD EPYC, Intel Xeon)."]}